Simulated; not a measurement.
{"formula": "BaAg2Au2", "space_group": "I4/mmm", "property": "optical response and colour of a metal", "method": {"name": "r²SCAN", "program": "dft", "known_error": "In our tests on 21 metals, its reflectance near 633 nm missed the measured one by 4 percentage points in the median, but by 19 to 28 in copper, TiN and AuAl₂, and in an earlier test by 38 in VN."}, "notes": ["The spectrum is that of independent particles, without local fields or spin–orbit coupling. The free electrons' damping isn't calculated, but taken as 0.1 eV. The transitions between bands are smeared by 0.1 eV, and their lifetimes, which would smooth peaks and dips, are left out.", "A reflectance is a flat surface's at normal incidence, and the colour is that of its mirror reflection in daylight. They and ε are means over polarisations. The film is free-standing and has that mean ε, and the sunlight is AM1.5G. The sphere is far smaller than the wavelength, and a value for a range is a mean over photon energy. The dip is the lowest clear local minimum from 390 to 750 nm, and its place is only rough.", "r²SCAN puts the filled d bands of Ag and Au too high, so any transitions from them begin too low, in a true metal by some tenths of an eV.", "The lowest plasmon is taken as the first energy at which ε₁ rises through zero with an ε₂ under 2, or under 5 if that zero is sharp. The strongest peak of energy loss can lie far higher."], "structure": {"cell": {"a": 4.421, "c": 12.396}, "sites": [["Ba", "2a", 0, 0, 0], ["Ag", "4d", 0, 0.5, 0.25], ["Au", "4e", 0, 0, 0.39]], "relaxed_in": "r²SCAN", "starting_structure": "a calculated one from the Open Quantum Materials Database"}, "values": {"unscreened_plasma_energy_of_free_electrons_eV": 4.6, "least_unscreened_plasma_energy_over_polarisations_eV": 4.35, "polarisation_of_plasmon_and_onset": "along c", "lowest_plasmon_eV": 7.08, "interband_onset_eV": null, "reflectance_percent": {"450 nm": 44, "550 nm": 59, "633 nm": 50, "650 nm": 50}, "permittivity_at_633_nm": {"ε1": -2.0, "ε2": 6.7}, "dip_in_reflectance": {"wavelength_nm": 650, "reflectance_percent": 49}, "interband_ε2": {"0.5 eV": 49, "0.75 eV": 58, "1 eV": 34, "1.25 eV": 16, "1.5 eV": 9.0, "2 eV": 7.1, "3 eV": 4.9, "5 eV": 5.7}, "plasmonic_quality_−ε1/ε2_at_633_nm": 0.3, "colour_CIELAB": {"L*": 80, "a*": -10, "b*": 11, "C*": 15}, "sunlight_absorbed_by_an_opaque_piece_percent": 37, "daylight_through_a_10_nm_film_percent": 42, "width_of_hyperbolic_range_eV": 0.0, "absorption_of_a_small_sphere_in_water_um2_per_um3": {"400 to 700 nm": 35, "700 to 1350 nm": 8.4}, "mean_interband_ε2_from_800_to_2500_nm": 34}, "ground_state": {"method": "r²SCAN", "program": "dft", "energy_above_hull_meV_per_atom": 70, "magnetic_order": "none"}, "notes_on_the_results": {"notes": ["The free electrons' plasma energy is 4.60 eV (4.4 across c and 5.1 along c). The plasmon is given for light polarised along c, where the crystal conducts best. That polarisation's ε₁ first rises through zero at 0.55 eV, but with an ε₂ of 82 that is too damped to count as a plasmon. The lowest zero that is sharp, or has little loss, is the plasmon at 7.08 eV. By axis, the lowest plasmons are: 7.76 eV (a zero at 1.83 eV is too damped) across c and 7.08 eV (a zero at 0.55 eV is too damped) along c.", "Up to 8 eV, the mean ε₂ of the transitions between bands has local peaks of 60 at 0.7 eV, 11 at 2.2 eV and 6.1 at 3.5 eV. For light polarised along c, the ε₂ of the transitions between bands is already over 1 at 0.3 eV, the lowest energy that is looked at, so no onset is given. A clear window, in which it stays under 1 just above the plasmon, is looked for only where the plasmon lies under 5 eV.", "At 633 nm, by axis, ε is 3.2 + 7.9i across c and −13 + 4.3i along c. Depending on the polarisation, it reflects 32% across c and 84% along c, a contrast of 52 points.", "Between 0.5 and 5 eV, a small sphere of it in water absorbs with its most prominent peak at 2.72 eV, where its cross-section for each volume is 60 μm² per μm³ and ε is −3.1 + 3.2i for the polarisation that absorbs most. The sphere's plasmon needs ε₁ near −3.5 and a small ε₂.", "From 2.92 eV to 3.52 eV, ε₁ is negative for one polarisation and positive for another, and that is the widest of several such stretches. But to count as hyperbolic it has to be larger in size than ε₂ in both, and no such range is 0.05 eV wide. Within that stretch it comes nearest at 3.16 eV, where ε is 1.5 + 6.4i across c and −1.1 + 3.9i along c."]}, "run_times": {"this_property": ["r²SCAN single point with independent-particle optics (5 atoms, 512 k-points, 84 bands, k·p interpolation between the k-points): 47 s on 4 vCPUs (AMD EPYC)."]}}